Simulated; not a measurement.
{"formula": "Pt12Sn3Bi", "space_group": "P4/mmm", "property": "relaxed structure and formation energy", "method": {"name": "r²SCAN", "program": "dft", "known_error": "On alloys and other crystals with few anions or none in our tests, it missed measured formation enthalpies by 0.05 eV per atom and volumes by 1.5% on average. Its competing phases and elements may have used any of our builds. Put on one zero, their energies agreed within 0.13 meV per atom in nine of ten, but about one magnetic run in fifty ended in another state."}, "notes": ["A learned potential took the relaxation's first steps, and DFT finished it. No distortion of lower symmetry was looked for, except any that an order of spins or orbitals brings, so the crystal may be unstable against one.", "The values with spin–orbit coupling rest on a further run, with no atom moved. All the others leave it out. In our tests on four compounds of Pb, formation energies lay 0.12 eV per atom below measured enthalpies on average without the coupling, and 0.03 below with it.", "The hull is built from a list of measured and predicted phases of these elements, in the same method. Most of those were relaxed by a learned potential and then loosely by DFT, which in a few left the potential's cell as it was.", "In our tests the cohesive energies of 22 transition metals missed by 0.4 eV per atom on average, and a compound carries its elements' errors in proportion.", "Without spin–orbit coupling, which lowers free atoms of Tl, Pb, Bi and Po, the cohesive energy is too high.", "The states at the Fermi level are averaged over about 0.1 eV.", "A label such as Pt1 counts that element's sites, in the structure's order.", "The formation energy is relative to fcc Pt, grey Sn and rhombohedral Bi.", "Our list of phases has no other structure of this formula, so none was compared.", "r²SCAN puts grey tin, the reference for Sn, about 0.1 eV per atom too far below white tin, the metal (against the real difference in Mehl et al., arXiv:2010.07168). So a metal's formation energy can be about 0.1 eV too high for each Sn atom, as our fit to measured intermetallics also finds, with a wide scatter. That changes its energy above the hull only where elemental Sn is a competing phase."], "values": {"formation_energy_eV_per_atom": -0.28, "energy_above_hull_meV_per_atom": 49, "cohesive_energy_eV_per_atom": 5.29, "band_gap_eV": 0.0, "states_at_fermi_level_per_eV_per_atom": 0.27, "unenhanced_sommerfeld_coefficient_mJ_per_K2_per_mol_of_atoms": 0.65, "density_g_per_cm3": 18.12, "volume_Å3_per_atom": 16.65, "magnetic_order": "none", "formation_energy_with_spin_orbit_eV_per_atom": -0.223, "band_gap_with_spin_orbit_eV": 0.0, "states_at_fermi_level_with_spin_orbit_per_eV_per_atom": 0.29, "dimensions_of_bonding": 3, "is_polar": false, "nearest_neighbours_Å": {"Pt–Pt": 2.82, "Pt–Sn": 2.83, "Pt–Bi": 2.87}, "neighbours": {"Pt1 and Pt3": "8 Pt at 2.82 to 2.85 Å and 4 Sn at 2.87 Å [cuboctahedron]", "Pt2": "4 Bi at 2.87 Å and 8 Pt at 2.95 Å [cuboctahedron]", "Pt4": "4 Sn (2 at 2.83 and 2 at 2.85 Å) and 8 Pt (4 at 2.85 and 4 at 2.87 Å) [cuboctahedron]", "Pt5": "8 Pt (2 at 2.82, 4 at 2.87 and 2 at 2.95 Å), 2 Sn at 2.84 Å and 2 Bi at 2.95 Å [cuboctahedron]", "Sn1 and Sn2": "12 Pt at 2.83 to 2.87 Å [cuboctahedron]", "Bi": "12 Pt (4 at 2.87 and 8 at 2.95 Å) [cuboctahedron]"}, "shortest_distances_of_other_pairs_Å": {"Sn–Sn": 3.97}, "lowest_mixture_of_other_formulas": [{"formula": "Pt3Sn", "space_group": "Pm-3m", "share_of_atoms": 0.75, "formation_energy_eV_per_atom": -0.393, "structure_is_from": "the Materials Project"}, {"formula": "PtBi", "space_group": "P6_3/mmc", "share_of_atoms": 0.125, "formation_energy_eV_per_atom": -0.277, "structure_is_from": "the Materials Project"}, {"formula": "Pt", "share_of_atoms": 0.125}], "energy_above_that_mixture_meV_per_atom": 49}, "structure": {"cell": {"a": 4.056, "c": 16.194}, "sites": [["Pt", "1a", 0, 0, 0], ["Pt", "1b", 0, 0, 0.5], ["Pt", "2g", 0, 0, 0.2471], ["Pt", "4i", 0, 0.5, 0.1235], ["Pt", "4i", 0, 0.5, 0.3679], ["Sn", "1c", 0.5, 0.5, 0], ["Sn", "2h", 0.5, 0.5, 0.245], ["Bi", "1d", 0.5, 0.5, 0.5]], "relaxed_in": "r²SCAN", "before_relaxation": {"source": "a calculated one from the Alexandria database", "space_group": "P4/mmm", "cell": {"a": 4.092, "c": 16.321}, "sites": [["Pt", "1a", 0, 0, 0], ["Pt", "1b", 0, 0, 0.5], ["Pt", "2g", 0, 0, 0.2467], ["Pt", "4i", 0, 0.5, 0.1234], ["Pt", "4i", 0, 0.5, 0.3677], ["Sn", "1c", 0.5, 0.5, 0], ["Sn", "2h", 0.5, 0.5, 0.2455], ["Bi", "1d", 0.5, 0.5, 0.5]]}}, "notes_on_the_results": {"notes": ["No lower state came from starting with parallel spins."]}, "run_times": {"relaxation_and_ground_state": ["The learned potential PET-MAD, first guess at the structure, which DFT may not use (16 atoms): 12 s on 4 vCPUs (Intel Xeon).", "r²SCAN single point, 4 runs (16 atoms): from 17 s (32 k-points, spin-polarised) to 41 s (144 k-points, spin-polarised, light settings) on 4 vCPUs (Intel Xeon), summing to 1.9 min.", "r²SCAN single point (16 atoms, 768 k-points): 22 s on 16 vCPUs (Intel Xeon).", "r²SCAN relaxation (16 atoms, 243 k-points, 5 steps): 18 s on 16 vCPUs (Intel Xeon).", "r²SCAN single point with band energies (16 atoms, 196 k-points, bands at 103 k-points): 11 s on 16 vCPUs (AMD EPYC).", "r²SCAN single point with density of states (16 atoms, 98 k-points, 784-point k-mesh for the density of states): 21 s on 16 vCPUs (Intel Xeon).", "r²SCAN+SOC single point with density of states (16 atoms, 98 k-points, 784-point k-mesh for the density of states): 1.7 min on 16 vCPUs (Intel Xeon).", "Together these used 54 vCPU-minutes."]}}